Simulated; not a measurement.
{"formula": "Li3RuO4", "space_group": "P2/c", "property": "orbital make-up of the electronic states", "method": {"name": "r²SCAN, with Löwdin's projections of the states", "program": "our DFT code", "known_error": "In our tests on 61 crystals, our DFT code and VASP agreed within 0.05 eV on a centre and 1 point on a share nine times in ten, but another choice of orbitals often changes a share by 10 to 60% of itself, and typically moves a centre by 0.1 eV, or by 0.3 for an early metal's d and 0.7 for a metal's p."}, "notes": ["Our DFT code projects the states on free atoms' orbitals, made orthogonal by Löwdin's method, and our own script averages over energy, so counts and shares are approximate.", "A shell's centre is the mean energy of the middle 80% of its filled states, over all its element's atoms, and its marks are the means around their 10% and 90% points. Its count includes its share of the bonds, so a formally empty shell has one too.", "What a shell has below the lowest energy that is counted, as in the 2s bands of N, O and F, is left out, so its count can be short.", "Energies are from the valence-band top, and states are counted down to −12 eV. A shell may have gaps between its marks, so its centre is a mean and needn't be a level. Weight in a distant band can pull a mark far out, and the centre too.", "The shares of the highest filled and the lowest empty state are means over any states that are degenerate with them. Those within 0.3 eV can differ, since a flatter band nearby can outweigh that state.", "The rest of the states lies in shells that aren't named, such as most elements' outer s, or in no orbital, as between the atoms. Most metals' empty p shells aren't projected on, so their neighbours' counts and shares take in part of that weight.", "The remaining notes are on the crystal's structure and ground state.", "r²SCAN can choose the wrong magnetic order, or give one to a crystal that really has none."], "caution": "The crystal's structure or ground state is in some doubt; see the notes after the results.", "structure": {"cell": {"a": 5.085, "b": 5.857, "c": 5.077, "beta": 110.24}, "sites": [["Li", "2e", 0, 0.1051, 0.25], ["Li", "2e", 0, 0.6345, 0.25], ["Li", "2f", 0.5, 0.879, 0.25], ["Ru", "2f", 0.5, 0.3553, 0.25], ["O", "4g", 0.2574, 0.1377, 0.0198], ["O", "4g", 0.2748, 0.3893, 0.4939]], "relaxed_in": "r²SCAN", "starting_structure": "a measured one from the Crystallography Open Database"}, "values": {"filled_shells": {"Ru 4d": {"electrons_per_atom": 5.6, "centre_eV": -4.17, "lower_mark_eV": -6.2, "upper_mark_eV": -0.2}, "O 2p": {"electrons_per_atom": 5.0, "centre_eV": -2.99, "lower_mark_eV": -5.7, "upper_mark_eV": -0.9}}, "shares_within_0.3_eV_of_the_valence_band_top_percent": {"O 2p": 58, "Ru 4d": 39, "the rest": 3}, "shares_within_0.3_eV_of_the_conduction_band_bottom_percent": {"Ru 4d": 62, "O 2p": 34, "the rest": 4}, "shares_of_the_highest_filled_state_percent": {"O 2p": 60, "Ru 4d": 37, "the rest": 3}, "shares_of_the_lowest_empty_state_percent": {"Ru 4d": 65, "O 2p": 31, "the rest": 4}}, "ground_state": {"method": "r²SCAN", "program": "our DFT code", "energy_above_hull_meV_per_atom": 0, "magnetic_order": "antiferromagnetic"}, "notes_on_the_results": {"notes": ["The remaining notes are on the crystal's structure and ground state.", "Without a U, the gap in r²SCAN of a compound with moments on an open d shell can be several times too narrow.", "The ground state leaves out spin–orbit coupling, which is strong on Ru, and can change or remove the moments, and with them the order and any gap."]}, "run_times": {"this_property": ["Our DFT code, r²SCAN single point with density of states (32 atoms, 75 k-points, 660-point k-mesh for the density of states, spin-polarised): 50 s on 16 vCPUs (AMD EPYC)."]}}